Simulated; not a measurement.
{"formula": "C6H12Cl2GeSe2", "space_group": "Cmc2_1", "property": "dielectric response", "method": {"name": "r²SCAN perturbation theory for the field, and r²SCAN+rVV10 finite displacements for the vibrations, at 0 K", "program": "dft", "known_error": "In our tests against measurements, in r²SCAN, electronic permittivities of main-group and closed-shell compounds were typically 4% too high (65 crystals), and static ones under 20 were 4% off (85, mostly measured at room temperature)."}, "notes": ["Harmonic stretches of bonds to H lie several per cent above the real ones.", "The indices and the reflectance, at normal incidence, hold well below the gap and above the vibrations, and the polarisability is by Clausius and Mossotti's relation. A single permittivity is a mean over directions, and the single index and the reflectance follow from the mean electronic permittivity. The principal indices are listed lowest first, and the birefringence is their spread.", "Tensors have x along a and y in the plane of a and b, and a Born tensor is that of the atom at its site's listed position, with a row for each direction of the field. An element's sites are numbered in the structure's order.", "The listed frequencies are harmonic, at Γ and transverse, with each degenerate set given once. Stability away from Γ wasn't calculated.", "The static permittivity is for a cell that keeps its shape, so it leaves out any part from a piezoelectric strain.", "The remaining notes are on the crystal's structure and ground state.", "The gap in r²SCAN+rVV10 is typically 20 to 30% too narrow, by our tests."], "caution": "Some of these results are doubtful; see the notes after them.", "values": {"static_permittivity": 5.96, "electronic_permittivity": 3.68, "ionic_permittivity": 2.28, "refractive_index": 1.92, "principal_refractive_indices": [1.733, 1.795, 2.197], "birefringence": 0.464, "reflectance_below_the_gap": 0.099, "electronic_polarisability_Å3_per_formula_unit": 30.7, "static_permittivity_tensor": [[9.97, 0, 0], [0, 3.76, 0], [0, 0, 4.15]], "electronic_permittivity_tensor": [[4.83, 0, 0], [0, 3.0, 0], [0, 0, 3.22]], "born_charges_e": [{"site": "Ge", "mean": 2.74, "tensor": [[4.55, 0, 0], [0, 1.7, -0.4], [0, -0.09, 1.96]]}, {"site": "C1", "mean": 0.04, "tensor": [[0.45, 0, 0], [0, -0.32, 0.25], [0, 0.21, -0.02]]}, {"site": "C2", "mean": 0.01, "tensor": [[0.3, 0, 0], [0, 0.16, 0.02], [0, -0.25, -0.43]]}, {"site": "C3", "mean": 0.17, "tensor": [[0.09, -0.05, 0.46], [-0.05, -0.09, 0.04], [0.16, 0.05, 0.51]]}, {"site": "C4", "mean": 0.03, "tensor": [[-0.25, 0.31, -0.3], [0.24, 0.28, -0.31], [0.02, -0.23, 0.07]]}, {"site": "H1", "mean": -0.06, "tensor": [[-0.26, 0, 0], [0, -0.03, 0.11], [0, 0.11, 0.11]]}, {"site": "H2", "mean": 0.03, "tensor": [[-0.03, 0, 0], [0, 0.18, -0.17], [0, -0.04, -0.06]]}, {"site": "H3", "mean": 0.0, "tensor": [[-0.16, 0, 0], [0, 0.19, 0], [0, 0, -0.04]]}, {"site": "H4", "mean": 0.02, "tensor": [[-0.02, 0, 0], [0, -0.13, 0.02], [0, -0.09, 0.2]]}, {"site": "H5", "mean": 0.0, "tensor": [[0.08, 0.06, -0.11], [0.04, -0.04, 0.03], [-0.05, 0.03, -0.02]]}, {"site": "H6", "mean": 0.04, "tensor": [[0.1, -0.06, -0.05], [-0.04, 0.02, -0.06], [-0.03, 0.02, 0]]}, {"site": "H7", "mean": 0.0, "tensor": [[0.01, 0, 0.03], [0.04, -0.08, 0.06], [-0.01, 0.07, 0.08]]}, {"site": "H8", "mean": 0.03, "tensor": [[0.01, -0.04, 0], [-0.02, 0.12, 0.01], [0.07, -0.02, -0.05]]}, {"site": "Se", "mean": -0.49, "tensor": [[-1.65, -0.27, 0.39], [-0.18, 0.18, 0.13], [-0.01, 0.03, -0.01]]}, {"site": "Cl1", "mean": -1.25, "tensor": [[-0.9, 0, 0], [0, -0.65, 0.14], [0, -0.21, -2.2]]}, {"site": "Cl2", "mean": -1.09, "tensor": [[-0.72, 0, 0], [0, -1.85, 0.34], [0, 0.44, -0.7]]}], "infrared_active_frequencies_cm-1": [34, 49, 61, 61, 66, 68, 77, 80, 84, 86, 87, 94, 96, 117, 140, 144, 148, 150, 151, 155, 180, 180, 194, 207, 257, 266, 282, 303, 307, 309, 311, 312, 317, 422, 431, 443, 448, 537, 545, 551, 557, 564, 582, 764, 822, 824, 843, 845, 885, 888, 893, 894, 971, 971, 1021, 1028, 1057, 1070, 1107, 1125, 1177, 1188, 1236, 1240, 1248, 1249, 1265, 1267, 1273, 1278, 1300, 1312, 1378, 1387, 1431, 1436, 1438, 1444, 1445, 1445, 1456, 1458, 1469, 1472, 2966, 2966, 2993, 2993, 3031, 3032, 3032, 3033, 3034, 3041, 3044, 3044, 3048, 3048, 3102, 3104, 3104, 3105, 3106, 3107], "permittivity_that_each_adds": [0.0, 0.01, 0.02, 0.01, 0.01, 0.0, 0.06, 0.02, 0.08, 0.05, 0.76, 0.02, 0.01, 0.11, 0.63, 0.0, 0.0, 0.0, 0.13, 0.0, 0.0, 0.0, 0.02, 0.02, 0.01, 0.17, 0.06, 0.0, 0.0, 0.0, 0.0, 0.02, 0.02, 0.0, 0.0, 0.0, 0.0, 0.0, 0.0, 0.0, 0.0, 0.0, 0.0, 0.0, 0.0, 0.0, 0.0, 0.0, 0.0, 0.0, 0.0, 0.0, 0.0, 0.0, 0.0, 0.0, 0.0, 0.0, 0.0, 0.0, 0.0, 0.0, 0.0, 0.0, 0.0, 0.0, 0.0, 0.0, 0.0, 0.0, 0.0, 0.0, 0.0, 0.0, 0.0, 0.0, 0.0, 0.0, 0.0, 0.0, 0.0, 0.0, 0.0, 0.0, 0.0, 0.0, 0.0, 0.0, 0.0, 0.0, 0.0, 0.0, 0.0, 0.0, 0.0, 0.0, 0.0, 0.0, 0.0, 0.0, 0.0, 0.0, 0.0, 0.0], "other_optical_frequencies_cm-1": [30, 56, 61, 94, 110, 140, 146, 192, 207, 258, 570, 578, 777, 822, 833, 1056, 1069, 1109, 1128, 1173, 1187, 1297, 1316, 1378, 1385, 1434, 1446, 3033, 3040, 3101, 3105], "highest_polar_longitudinal_frequency_cm-1": 3107}, "structure": {"cell": {"a": 8.985, "b": 11.466, "c": 10.561}, "sites": [["Ge", "4a", 0, 0.0764, -0.003], ["C", "4a", 0, 0.2236, 0.5844], ["C", "4a", 0, 0.4255, 0.2939], ["C", "8b", 0.1446, 0.3796, 0.3491], ["C", "8b", 0.1447, 0.2846, 0.6169], ["H", "4a", 0, 0.1423, 0.6398], ["H", "4a", 0, 0.1959, 0.4852], ["H", "4a", 0, 0.4017, 0.1932], ["H", "4a", 0, 0.4791, 0.7974], ["H", "8b", 0.1504, 0.2845, 0.3481], ["H", "8b", 0.1475, 0.3112, 0.716], ["H", "8b", 0.2394, 0.2274, 0.5983], ["H", "8b", 0.2389, 0.413, 0.2948], ["Se", "8b", 0.1866, 0.4297, 0.5239], ["Cl", "4a", 0, 0.0931, 0.2169], ["Cl", "4a", 0, 0.2727, 0.9522]], "relaxed_in": "r²SCAN+rVV10", "starting_structure": "a measured one from the Crystallography Open Database"}, "ground_state": {"method": "r²SCAN+rVV10", "program": "dft", "energy_above_hull_meV_per_atom": 98, "magnetic_order": "none"}, "notes_on_the_results": {"notes": ["Of the 2.28 that the ions add to the mean permittivity, 0.76 comes from the vibration at 87 cm⁻¹ (kinetic energy 31% Se, 29% Cl and 27% Ge) and 0.63 from that at 140 cm⁻¹ (37% Ge, 36% Cl and 13% C). The polar vibrations' mean frequency, weighted by what each adds and taken over inverse squares, is 110 cm⁻¹. That leaves out those under 77 cm⁻¹, which together add only 0.05.", "The lowest optical vibration's kinetic energy is 43% Se, 21% C, 21% Ge and 11% Cl, and the highest one's 90% H.", "The lowest vibration at Γ, at 30 cm⁻¹, is too near zero to tell whether the crystal would distort.", "The stiffness against its softest strain is too small, or too uncertain, to tell whether the structure is mechanically stable."]}, "run_times": {"this_property": ["r²SCAN+rVV10 finite-difference Γ-point phonons with their ground state (46 atoms, 32 k-points): 6.8 min on 16 vCPUs (AMD EPYC).", "r²SCAN DFPT permittivity and Born charges with their ground state (46 atoms, 32 k-points, further k-points of its own for the field's response): 7 s on one H100 GPU.", "Together these used 1.8 vCPU-hours and 7 s of an H100."]}}